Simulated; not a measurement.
{"formula": "Ba2NiCu3Si2", "space_group": "P3m1", "property": "relaxed structure and formation energy", "method": {"name": "r²SCAN", "program": "dft", "known_error": "On alloys and other crystals with few anions or none in our tests, it missed measured formation enthalpies by 0.05 eV per atom and volumes by 1.5% on average. Its competing phases and elements may have used any of our builds. Put on one zero, their energies agreed within 0.13 meV per atom in nine of ten, but about one magnetic run in fifty ended in another state."}, "notes": ["A learned potential took the relaxation's first steps, and DFT finished it. No distortion of lower symmetry was looked for, except any that an order of spins or orbitals brings, so the crystal may be unstable against one.", "The hull is built from a list of measured and predicted phases of these elements, in the same method. Most of those were relaxed by a learned potential and then loosely by DFT, which in a few left the potential's cell as it was.", "In our tests the cohesive energies of 22 transition metals missed by 0.4 eV per atom on average, and a compound carries its elements' errors in proportion.", "The states at the Fermi level are averaged over about 0.1 eV.", "A label such as Ba1 counts that element's sites, in the structure's order.", "The formation energy is relative to bcc Ba, ferromagnetic fcc Ni, fcc Cu and diamond Si.", "Our list of phases has no other structure of this formula, so none was compared."], "structure": {"cell": {"a": 4.129, "c": 11.289}, "sites": [["Ba", "1a", 0, 0, 0], ["Ba", "1b", "1/3", "2/3", 0.4917], ["Ni", "1a", 0, 0, 0.2726], ["Cu", "1a", 0, 0, 0.7186], ["Cu", "1b", "1/3", "2/3", 0.2159], ["Cu", "1b", "1/3", "2/3", 0.7751], ["Si", "1c", "2/3", "1/3", 0.2542], ["Si", "1c", "2/3", "1/3", 0.7474]], "relaxed_in": "r²SCAN", "before_relaxation": {"source": "a calculated one from the Open Quantum Materials Database", "space_group": "P3m1", "cell": {"a": 4.137, "c": 11.196}, "sites": [["Ba", "1a", 0, 0, 0], ["Ba", "1b", "1/3", "2/3", 0.4928], ["Ni", "1a", 0, 0, 0.2755], ["Cu", "1a", 0, 0, 0.7155], ["Cu", "1b", "1/3", "2/3", 0.2151], ["Cu", "1b", "1/3", "2/3", 0.7799], ["Si", "1c", "2/3", "1/3", 0.2537], ["Si", "1c", "2/3", "1/3", 0.7476]]}}, "values": {"formation_energy_eV_per_atom": -0.332, "energy_above_hull_meV_per_atom": 17, "cohesive_energy_eV_per_atom": 4.05, "band_gap_eV": 0.0, "states_at_fermi_level_per_eV_per_atom": 0.39, "unenhanced_sommerfeld_coefficient_mJ_per_K2_per_mol_of_atoms": 0.92, "density_g_per_cm3": 5.78, "volume_Å3_per_atom": 20.83, "magnetic_order": "none", "dimensions_of_bonding": 3, "is_polar": true, "nearest_neighbours_Å": {"Ni–Si": 2.39, "Cu–Si": 2.4, "Ba–Ni": 3.08, "Ba–Cu": 3.11}, "neighbours": {"Ba1": "1 Ni at 3.08 Å, 7 Cu (1 at 3.18, 3 at 3.41 and 3 at 3.48 Å) and 6 Si (3 at 3.72 and 3 at 3.73 Å)", "Ba2": "5 Cu (1 at 3.11, 1 at 3.20 and 3 at 3.50 Å), 3 Ni at 3.43 Å and 6 Si (3 at 3.59 and 3 at 3.74 Å)", "Ni": "3 Si at 2.39 Å, 3 Cu at 2.47 Å and 4 Ba (1 at 3.08 and 3 at 3.43 Å)", "Cu1 and Cu3": "3 Si at 2.40 to 2.41 Å, 3 Cu at 2.47 Å and 4 Ba at 3.18 to 3.50 Å", "Cu2": "3 Si at 2.42 Å, 3 Ni at 2.47 Å and 4 Ba (1 at 3.11 and 3 at 3.41 Å)", "Si1": "3 Ni at 2.39 Å, 3 Cu at 2.42 Å and 6 Ba (3 at 3.59 and 3 at 3.73 Å)", "Si2": "6 Cu (3 at 2.40 and 3 at 2.41 Å) and 6 Ba (3 at 3.72 and 3 at 3.74 Å)"}, "lowest_mixture_of_other_formulas": [{"formula": "BaCu2Si", "space_group": "P6_3/mmc", "share_of_atoms": 0.5, "formation_energy_eV_per_atom": -0.295, "structure_is_from": "Alexandria"}, {"formula": "BaNiSi", "space_group": "C2/m", "share_of_atoms": 0.375, "formation_energy_eV_per_atom": -0.538, "structure_is_from": "our own calculations"}, {"formula": "Cu", "share_of_atoms": 0.125}], "energy_above_that_mixture_meV_per_atom": 17}, "notes_on_the_results": {"notes": ["No lower state came from starting with parallel or opposed spins."]}, "run_times": {"relaxation_and_ground_state": ["The learned potential PET-OMat, first guess at the structure, which DFT may not use (8 atoms): 7 s on 4 vCPUs (AMD EPYC).", "r²SCAN single point, 7 runs (8 atoms): from 9 s (243 k-points, light settings) to 30 s (576 k-points) on 4 vCPUs (AMD EPYC), summing to 2.2 min.", "r²SCAN single point, 3 runs (16 atoms, 144 k-points, spin-polarised, light settings): 17 to 31 s each on 16 vCPUs (AMD EPYC), summing to 78 s.", "r²SCAN relaxation (8 atoms, 243 k-points, 5 steps): 25 s on 4 vCPUs (AMD EPYC).", "r²SCAN relaxation (8 atoms, 576 k-points, 4 steps): 14 s on 16 vCPUs (AMD EPYC).", "r²SCAN single point with band energies (8 atoms, 400 k-points, bands at 166 k-points): 15 s on 16 vCPUs (AMD EPYC).", "Together these used 39 vCPU-minutes."]}}